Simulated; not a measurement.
{"formula": "Ti2VAuN", "space_group": "P4/mmm", "property": "altermagnetism and spin splitting", "method": {"name": "r²SCAN", "program": "dft", "known_error": "Its classing of a given order agreed with a second analysis for all 137 antiferromagnets in our tests, so it is as sure as the calculated order and structure."}, "notes": ["In the calculated order, spins are opposed in all of the V–V pairs at 4.00 Å and in none at 4.12 Å. The real crystal's pattern can be another.", "The values leave out spin–orbit coupling.", "The remaining notes are on the crystal's structure and ground state.", "r²SCAN can give a metal moments that are too large, or that the real one lacks, and can choose the wrong order."], "values": {"is_altermagnet": false, "largest_spin_moment_within_a_sphere_μB": 1.38}, "structure": {"cell": {"a": 4.119, "c": 3.995}, "sites": [["Ti", "2e", 0, 0.5, 0.5], ["V", "1a", 0, 0, 0], ["Au", "1c", 0.5, 0.5, 0], ["N", "1b", 0, 0, 0.5]], "relaxed_in": "r²SCAN", "starting_structure": "a calculated one from the Alexandria database"}, "ground_state": {"method": "r²SCAN", "program": "dft", "energy_above_hull_meV_per_atom": 0, "magnetic_order": "antiferromagnetic"}, "notes_on_the_results": {"notes": ["It isn't an altermagnet, since a translation takes one spin's atoms to the other's, which makes the two spins' bands the same at every k-point. None of the orders that were searched is one."]}}